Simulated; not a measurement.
{"property": "hyperfine couplings of a paramagnetic defect, as ESR and ENDOR would see them", "host": "diamond", "formula": "C", "defect": "Al on a site of C next to an interstitial C", "symbol": "Al_C–C_i", "charge": -2, "spin_S": "1/2", "method": "Every coupling is calculated by DFT, and not measured, in the plane-wave PAW program VASP 6.6.1 (a patched build), with the tensors as in Szász, Hornos, Marsman and Gali (Phys. Rev. B 88, 075202). Each is under its method's name: the screened hybrid HSE06; DD-PBE0, an unscreened hybrid with a share of 1/ε∞ = 0.173 of exact exchange (with ε∞ from r²SCAN in our DFT code); the meta-GGA r²SCAN; or the GGA PBEsol. With less exact exchange a trapped carrier tends to spread further. The cell has 216 sites, on r²SCAN's lattice from our DFT code, with the Γ point alone, a cutoff of 400 eV and the PAW files Al_GW and C. The starting structure and the spin came from an earlier search over sites, shapes and spins, in r²SCAN and HSE06 in our DFT code. HSE06 relaxed it at that spin, aiming at forces under 0.05 eV/Å. Each method was then made self-consistent at that one structure and spin, from HSE06's orbitals. The contact term includes VASP's perturbative term for the core's polarisation at C, which VASP finds with a GGA's potential in every method. It leaves out the frozen core's polarisation at Al. The calculation is scalar-relativistic, with no spin–orbit coupling, and so has no g shift and no orbital term. It has no vibrations either. Nuclear spins, moments and abundances are from EasySpin's table, after Stone (IAEA INDC(NDS)-0658 and 0650).", "lab_check": "For nuclei other than transition-metal guests' own, the method passed its check against 73 measured couplings of 45 centres: HSE06's median error in a coupling's size was 7%, with 65 within 30%. DD-PBE0's was 7%, r²SCAN's 10% and PBEsol's 19%. HSE06's median error in 16 measured quadrupole couplings' sizes was 8%, and 58 of 71 centres had the point group of their source's model. Signs weren't checked, and many of the measured values were read from abstracts or from others' tables. Another 8 measured centres have no finished calculation.", "known_error": "In tests in HSE06 on a few centres, the largest coupling of the atom with the most spin changed by up to 7% in a cell twice as large (5 centres, in SiC, AlN, Si₃N₄ and HfO₂), by up to 3% with a higher cutoff and finer grids (9 centres), and by under 1% when relaxed further (10). In the first two of those tests, weaker couplings changed by up to 11% and 6%. All of those were at the Γ point. For five more centres in smaller cells of InGaZnO₄, In₂O₃ and ZnO, three of them at a mean-value point, the higher cutoff and finer grids changed none by over 4%. In narrower gaps the spin reaches further, and the errors are larger: for Se⁺ in Si, in PBEsol, 512 sites on a mesh changed the nearest Si's coupling by about 20%, and a weaker one by over a factor of two. Each PAW file was tested on a few small radicals or free ions, against all-electron X2C in PySCF in the same functional, with the coupling's operator by our own code. Each isotope below has VASP's error in a for the worst test with s-like spin, and for the worst with pure p or d spin, whose a comes from polarisation alone, where there was such a test. Those errors are percentages of the all-electron HSE06 value, and a positive one lies on the side away from zero. With p or d spin, much of r²SCAN's and PBEsol's difference from HSE06 in a is this error in the core's treatment, so b and the atoms' spins compare the functionals more fairly. The field gradients weren't tested in that way. Quadrupole couplings of B, Zn, Ga, Ge and In may be somewhat off. Searching 61 defects again, with three times the random moves, found a lower state at 7 of their 183 stable charges (4%).", "definitions": "Couplings are for H = S·A·I, with the state's whole spin S, and include the sign of the isotope's magnetic moment. The isotropic part a is the contact term. The axial part b is half of the dipolar principal value of largest size, so an axial tensor has a + 2b along its axis and a − b across it. At g = 2, 28.0 MHz splits a line by 1 mT. Vzz is the electric field gradient's principal value of largest size, and η is |Vxx − Vyy|/|Vzz|. In the methods other than HSE06, b and Vzz are from the principal values whose axes lie nearest to HSE06's. An atom's spin is the net spin, in electrons, of all the space that is nearer to it than to any other atom, so a vacancy's is shared among its neighbours. The parts by angular momentum are those within its PAW sphere, which misses much of a diffuse orbital and can take in some of a neighbour's. Places are in Å from the defect's middle. They and the axes are in the Cartesian frame of the primitive cell below. A small v is a vacancy.", "notes": ["The quadrupole coupling of Al may be somewhat too small, through its PAW file."], "structure_in_HSE06": {"in_words": "One Al lies on a 4-fold site of C, with 5 C at 1.80 to 2.04 Å. One C lies 0.68 Å from a 4-fold site of C, with 3 C at 1.32 to 1.40 Å. Those two atoms are 2.40 Å apart. Of the host's other atoms, these have drawn apart: C–C from 1.54 to 2.38 Å and C–C from 1.54 to 2.17 Å.", "atoms_as_element_x_y_z_spin": ["Al -1.00 -0.05 -1.00 0.00", "C 0.62 0.66 0.62 0.65", "C 0.38 -0.62 0.38 0.00", "C 1.56 1.09 1.56 0.00", "C -0.22 1.38 -0.23 0.00", "C -0.16 -1.07 -2.23 0.00", "C -2.23 -1.07 -0.16 0.00", "C -2.15 0.95 -2.15 0.00"]}, "spin_on_all_atoms_by_element": {"HSE06": {"Al": 0.0, "C": 1.0}, "DD-PBE0": {"Al": 0.0, "C": 1.0}, "r²SCAN": {"Al": 0.0, "C": 1.0}, "PBEsol": {"Al": 0.0, "C": 1.0}}, "isotopes": {"¹³C": {"I": "1/2", "γ/2π_MHz/T": 10.708, "natural_abundance_percent": 1.07, "tests_on_radicals": {"with s-like spin": {"all_electron_a_in_HSE06_MHz": 288, "VASP's_error_percent": {"HSE06": 1, "r²SCAN": 9, "PBEsol": 5}}, "with pure p spin": {"all_electron_a_in_HSE06_MHz": 83.2, "VASP's_error_percent": {"HSE06": 5, "r²SCAN": 40, "PBEsol": 19}}, "VASP's_error_in_b_in_HSE06_percent": 3}}, "²⁷Al": {"I": "5/2", "γ/2π_MHz/T": 11.103, "Q_barn": 0.1466, "natural_abundance_percent": 100.0, "tests_on_radicals": {"with s-like spin": {"all_electron_a_in_HSE06_MHz": 640, "VASP's_error_percent": {"HSE06": -1, "r²SCAN": -5, "PBEsol": 0}}, "with pure p spin": {"all_electron_a_in_HSE06_MHz": -118, "VASP's_error_percent": {"HSE06": 4, "r²SCAN": 11, "PBEsol": -4}}, "VASP's_error_in_b_in_HSE06_percent": 0}}}, "about_the_shells": "No symmetry was imposed on the runs. The approximate point group has those of the crystal's operations that keep the nearby atoms within 0.07 Å (0.2 Å in a flexible network, if its bonds match), and the main spins and their couplings within 15%, in HSE06 or on a mesh if one was run. Spins and tensors are averaged over it, since the supercell and its k-point often have less symmetry than the defect. Where they split like nuclei by more than that, the group found is too low. A shell is the nuclei of one element that lie about as far from the defect's middle and whose principal values match within about 5% of the largest, by symmetry or by chance. Its values are their mean, and its place, neighbours and axis are those of one of them. Only the defect's own atoms, those with the most spin and the most strongly coupled are given, and none that lies nearly as close to the defect's image in the next cell. The values are for one frozen structure, whose spin can be gathered on fewer atoms than ESR finds. A real centre that hops or tunnels between like distortions shows their average, and one on another of the host's sites may differ.", "approximate_point_group": "Cs", "shells": [{"nucleus": "¹³C", "count": 1, "role": "the defect's own and the one with the most spin in HSE06", "place_Å": "0.62 0.66 0.62", "neighbours": "3 C at 1.32 to 1.40 Å", "spin_on_each_atom": {"HSE06": 0.655, "DD-PBE0": 0.643, "r²SCAN": 0.657, "PBEsol": 0.593}, "spin_in_its_sphere_in_HSE06": {"s": 0.025, "p": 0.418}, "isotropic_a_MHz": {"HSE06": 79.1, "DD-PBE0": 71.1, "r²SCAN": 128, "PBEsol": 48.3}, "core's_part_of_a_in_HSE06_MHz": -91.3, "axial_b_MHz": {"HSE06": 77.5, "DD-PBE0": 76.7, "r²SCAN": 79.7, "PBEsol": 70.8}, "principal_values_in_HSE06_MHz": [234, 2.0, 1.24], "axis_of_b_in_HSE06": "0.71 0.00 -0.71"}, {"nucleus": "¹³C", "count": 1, "role": "the defect's own", "place_Å": "0.38 -0.62 0.38", "from_the_nearest_atom_with_the_most_spin_Å": 1.32, "neighbours": "3 C at 1.32 to 1.44 Å and 1 Al at 2.04 Å", "spin_on_each_atom": {"HSE06": 0.001, "DD-PBE0": 0.002, "r²SCAN": -0.004, "PBEsol": 0.008}, "spin_in_its_sphere_in_HSE06": {"s": -0.004, "p": -0.014}, "isotropic_a_MHz": {"HSE06": -25.7, "DD-PBE0": -23.8, "r²SCAN": -24.5, "PBEsol": -18.9}, "core's_part_of_a_in_HSE06_MHz": 2.53, "axial_b_MHz": {"HSE06": -2.15, "DD-PBE0": -2.19, "r²SCAN": -1.9, "PBEsol": -2.31}, "principal_values_in_HSE06_MHz": [-30.0, -24.0, -23.1], "axis_of_b_in_HSE06": "0.70 -0.16 0.70"}, {"nucleus": "²⁷Al", "count": 1, "role": "the defect's own", "place_Å": "-1.00 -0.05 -1.00", "from_the_nearest_atom_with_the_most_spin_Å": 2.4, "neighbours": "5 C at 1.80 to 2.04 Å", "spin_on_each_atom": {"HSE06": 0.002, "DD-PBE0": 0.002, "r²SCAN": 0.003, "PBEsol": 0.002}, "spin_in_its_sphere_in_HSE06": {"p": 0.001}, "isotropic_a_MHz": {"HSE06": 3.56, "DD-PBE0": 3.22, "r²SCAN": 5.17, "PBEsol": 1.9}, "axial_b_MHz": {"HSE06": 0.98, "DD-PBE0": 0.95, "r²SCAN": 1.09, "PBEsol": 0.81}, "principal_values_in_HSE06_MHz": [5.52, 2.71, 2.43], "axis_of_b_in_HSE06": "0.67 0.30 0.67", "quadrupole_coupling_eQVzz/h_MHz": {"HSE06": -8.17, "DD-PBE0": -8.06, "r²SCAN": -8.04, "PBEsol": -7.66}, "η_in_HSE06": 0.46}, {"nucleus": "¹³C", "count": 2, "place_Å": "1.49 -1.12 -0.37", "from_the_nearest_atom_with_the_most_spin_Å": 2.22, "neighbours": "4 C at 1.44 to 1.58 Å", "spin_on_each_atom": {"HSE06": 0.04, "DD-PBE0": 0.04, "r²SCAN": 0.041, "PBEsol": 0.04}, "spin_in_its_sphere_in_HSE06": {"s": 0.01, "p": 0.024}, "isotropic_a_MHz": {"HSE06": 69.0, "DD-PBE0": 68.4, "r²SCAN": 72.7, "PBEsol": 68.1}, "core's_part_of_a_in_HSE06_MHz": -3.7, "axial_b_MHz": {"HSE06": 5.3, "DD-PBE0": 5.27, "r²SCAN": 5.41, "PBEsol": 5.1}, "principal_values_in_HSE06_MHz": [79.6, 64.2, 63.1], "axis_of_b_in_HSE06": "-0.49 0.75 0.44"}, {"nucleus": "¹³C", "count": 2, "place_Å": "0.60 1.87 2.43", "from_the_nearest_atom_with_the_most_spin_Å": 2.17, "neighbours": "4 C at 1.50 to 1.56 Å", "spin_on_each_atom": {"HSE06": 0.033, "DD-PBE0": 0.033, "r²SCAN": 0.033, "PBEsol": 0.033}, "spin_in_its_sphere_in_HSE06": {"s": 0.006, "p": 0.014}, "isotropic_a_MHz": {"HSE06": 43.5, "DD-PBE0": 42.8, "r²SCAN": 45.8, "PBEsol": 40.6}, "core's_part_of_a_in_HSE06_MHz": -2.07, "axial_b_MHz": {"HSE06": 3.49, "DD-PBE0": 3.45, "r²SCAN": 3.54, "PBEsol": 3.28}, "principal_values_in_HSE06_MHz": [50.5, 40.4, 39.7], "axis_of_b_in_HSE06": "-0.52 0.62 0.59"}, {"nucleus": "¹³C", "count": 2, "place_Å": "0.62 1.95 -1.23", "from_the_nearest_atom_with_the_most_spin_Å": 2.25, "neighbours": "4 C at 1.43 to 1.60 Å", "spin_on_each_atom": {"HSE06": 0.028, "DD-PBE0": 0.028, "r²SCAN": 0.028, "PBEsol": 0.028}, "spin_in_its_sphere_in_HSE06": {"s": 0.005, "p": 0.014}, "isotropic_a_MHz": {"HSE06": 35.0, "DD-PBE0": 34.3, "r²SCAN": 36.7, "PBEsol": 32.2}, "core's_part_of_a_in_HSE06_MHz": -2.42, "axial_b_MHz": {"HSE06": 3.31, "DD-PBE0": 3.29, "r²SCAN": 3.38, "PBEsol": 3.17}, "principal_values_in_HSE06_MHz": [41.6, 32.0, 31.4], "axis_of_b_in_HSE06": "-0.47 -0.59 0.66"}, {"nucleus": "¹³C", "count": 1, "place_Å": "-0.22 1.38 -0.23", "from_the_nearest_atom_with_the_most_spin_Å": 1.4, "neighbours": "3 C at 1.40 to 1.43 Å and 1 Al at 1.80 Å", "spin_on_each_atom": {"HSE06": -0.001, "DD-PBE0": 0.0, "r²SCAN": -0.006, "PBEsol": 0.006}, "spin_in_its_sphere_in_HSE06": {"s": -0.004, "p": -0.017}, "isotropic_a_MHz": {"HSE06": -26.5, "DD-PBE0": -24.7, "r²SCAN": -27.8, "PBEsol": -19.4}, "core's_part_of_a_in_HSE06_MHz": 3.16, "axial_b_MHz": {"HSE06": -1.5, "DD-PBE0": -1.54, "r²SCAN": -1.33, "PBEsol": -1.7}, "principal_values_in_HSE06_MHz": [-29.5, -25.1, -24.8], "axis_of_b_in_HSE06": "0.47 0.75 0.47"}, {"nucleus": "¹³C", "count": 1, "place_Å": "1.56 1.09 1.56", "from_the_nearest_atom_with_the_most_spin_Å": 1.39, "neighbours": "4 C at 1.39 to 1.55 Å", "spin_on_each_atom": {"HSE06": 0.004, "DD-PBE0": 0.005, "r²SCAN": -0.001, "PBEsol": 0.012}, "spin_in_its_sphere_in_HSE06": {"s": -0.004, "p": -0.015}, "isotropic_a_MHz": {"HSE06": -23.3, "DD-PBE0": -21.6, "r²SCAN": -23.0, "PBEsol": -16.9}, "core's_part_of_a_in_HSE06_MHz": 2.96, "axial_b_MHz": {"HSE06": -1.67, "DD-PBE0": -1.68, "r²SCAN": -1.56, "PBEsol": -1.79}, "principal_values_in_HSE06_MHz": [-26.6, -21.8, -21.4], "axis_of_b_in_HSE06": "-0.06 1.00 -0.06"}], "agreement_between_methods": {"about": "Each is against HSE06. The overlap is 1 − Σ|s − s′|/Σ(|s| + |s′|) over all atoms, and is 1 where their spins are the same. The counts and the mean are over the shells above that have a principal value of 5 MHz or more in HSE06, and the mean is of the changes' sizes, in the principal value whose axis lies nearest to that of HSE06's largest.", "DD-PBE0": {"overlap_of_the_atoms'_spins": 0.99, "shells_with_the_same_sign_of_a": "8 of 8", "same_strongest_shell": true, "mean_change_in_the_largest_principal_value_percent": 4}, "r²SCAN": {"overlap_of_the_atoms'_spins": 0.98, "shells_with_the_same_sign_of_a": "8 of 8", "same_strongest_shell": true, "mean_change_in_the_largest_principal_value_percent": 10}, "PBEsol": {"overlap_of_the_atoms'_spins": 0.94, "shells_with_the_same_sign_of_a": "8 of 8", "same_strongest_shell": true, "mean_change_in_the_largest_principal_value_percent": 17}}, "host_crystal": {"space_group": "Fd-3m", "primitive_cell_Å": ["0.0000 1.7799 -1.7799", "-1.7799 -1.7799 0.0000", "0.0000 1.7799 1.7799"], "supercell_matrix": [[-3, 0, 3], [-3, 0, -3], [-3, -6, -3]], "nearest_image_Å": 10.7}, "run_times": ["a rough start in PBEsol or PBEsol+U, an HSE06 relaxation, and the couplings in HSE06 and then in the three other methods, in VASP (217 atoms): 1,708 s on 16 vCPUs (Intel Xeon)."]}